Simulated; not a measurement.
{"formula": "C16H16O7", "space_group": "Fdd2", "property": "spin–orbit splittings at the band edges", "method": {"name": "r²SCAN with spin–orbit coupling", "program": "dft", "known_error": "In our tests on 11 semiconductors with no atom heavier than tellurium, r²SCAN's split-off energies were typically 5% under the measured ones (in Carrier and Wei, arXiv:cond-mat/0403409), while its gaps are usually too narrow, and its spin splittings have had only one test against measurement (Sakano et al., arXiv:1205.3005)."}, "notes": ["The bands, and so the gap, were made self-consistent with spin–orbit coupling, with no atom moved.", "The remaining notes are on the crystal's structure and ground state.", "In a crystal of molecules, the gap in r²SCAN+rVV10 was typically 35 to 45% narrower than by G₀W₀ in our tests."], "structure": {"cell": {"a": 5.751, "b": 41.629, "c": 11.213}, "sites": [["C", "16b", 0.0246, 0.1917, 0.001], ["C", "16b", 0.0532, 0.1401, 0.75], ["C", "16b", 0.0497, 0.2555, 0.5554], ["C", "16b", 0.0575, 0.4382, 0.0597], ["C", "16b", 0.073, 0.3086, 0.2931], ["C", "16b", 0.0933, 0.0459, 0.1631], ["C", "16b", 0.1104, 0.0927, 0.0151], ["C", "16b", 0.1145, 0.0091, 0.1772], ["H", "16b", 0.0526, 0.0444, 0.5145], ["H", "16b", 0.0103, 0.2494, 0.3634], ["H", "16b", 0.0106, 0.3312, 0.5448], ["H", "16b", 0.0778, 0.1152, 0.7265], ["H", "16b", 0.0662, 0.3988, 0.506], ["H", "16b", 0.0756, 0.2637, 0.071], ["H", "16b", 0.0814, 0.4458, 0.6859], ["H", "16b", 0.1211, 0.2923, 0.2209], ["O", "8a", 0, 0, 0.3771], ["O", "16b", -0.0059, 0.4072, 0.0141], ["O", "16b", 0.0132, 0.4395, 0.1839], ["O", "16b", 0.0533, 0.2151, 0.0904]], "relaxed_in": "r²SCAN+rVV10", "starting_structure": "a measured one from the Crystallography Open Database"}, "values": {"r²SCAN_gap_without_the_coupling_eV": 4.81, "r²SCAN_gap_with_the_coupling_eV": 4.81, "valence_top_at": "Γ", "conduction_bottom_at": "Γ", "valence_spin_splitting_meV": 0, "valence_spin_splitting_coefficient_α_eV_Å": "under 0.05", "conduction_spin_splitting_meV": 0, "conduction_spin_splitting_coefficient_α_eV_Å": "under 0.05"}, "ground_state": {"method": "r²SCAN+rVV10", "program": "dft", "energy_above_hull_meV_per_atom": 285, "magnetic_order": "none"}, "notes_on_the_results": {"notes": ["Without the coupling, neither edge is a threefold level that lies clear of the other bands, so no split-off energy is given.", "Spins at the valence edge: the band's two branches lie within 1 meV of each other. Near Γ they have no splitting that is linear in k, or one with a coefficient under 0.05 eV Å.", "Spins at the conduction edge: the band's two branches lie within 1 meV of each other. Near Γ they have no splitting that is linear in k, or one with a coefficient under 0.05 eV Å."]}, "run_times": {"this_property": ["r²SCAN single point, 2 runs (78 atoms): 8 s (15 k-points) and 49 s (80 k-points) on 16 vCPUs.", "r²SCAN single point with band energies, 2 runs (78 atoms, 15 k-points): 11 s (bands at 4 k-points) and 50 s (bands at 32 k-points) on 16 vCPUs (Intel Xeon).", "r²SCAN+SOC single point with band energies (78 atoms, 15 k-points, with a search for the band edges over many further k-points): 6.0 min on 16 vCPUs (Intel Xeon).", "Together these used 2.1 vCPU-hours."]}}